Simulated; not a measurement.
{"formula": "CsMoHP2O9", "space_group": "P2_1/c", "property": "electric field gradients and quadrupole couplings", "method": {"name": "r²SCAN", "program": "dft", "known_error": "In our tests on 74 crystals, 83 quadrupole couplings of various elements lay typically 10% from the measured ones, and within 25% four times in five, though small ones can be far off."}, "notes": ["The gradients are for atoms at rest. Vzz is the tensor's principal value of largest size. A coupling is the size of eQVzz/h, for the isotope's tabulated quadrupole moment Q (Stone, IAEA, INDC(NDS)-0833, 2021). A site's number counts its element's sites in the structure's order.", "Our tests had no ²H. Where water or a CH₃, NH₃ or NH₄ group turns, a measured coupling is an average, and can be far smaller.", "The remaining notes are on the crystal's structure and ground state.", "In a wide-gap oxide of Ti, V, Nb, Ta, Mo or W, the gap in r²SCAN is typically 0 to 15% below the measured edge of absorption, by our tests."], "caution": "Some of these results are doubtful; see the notes after them.", "values": {"sites": {"Cs": {"Vzz_1e21_V_per_m2": 4.61, "asymmetry": 0.75, "isotope": "133Cs", "quadrupole_coupling_size_MHz": 0.382, "highest_NQR_line_MHz": 0.077}, "Mo": {"Vzz_1e21_V_per_m2": -8.29, "asymmetry": 0.93, "isotope": "95Mo", "quadrupole_coupling_size_MHz": 4.41, "highest_NQR_line_MHz": 1.18}, "H": {"Vzz_1e21_V_per_m2": 2.17, "asymmetry": 0.15, "isotope": "2H", "quadrupole_coupling_size_MHz": 0.15, "highest_NQR_line_MHz": 0.118}, "P1": {"Vzz_1e21_V_per_m2": 4.45, "asymmetry": 0.9}, "P2": {"Vzz_1e21_V_per_m2": 5.28, "asymmetry": 0.67}, "O1": {"Vzz_1e21_V_per_m2": 10.4, "asymmetry": 0.11, "Vzz_axis": "towards a neighbouring P", "isotope": "17O", "quadrupole_coupling_size_MHz": 6.41, "highest_NQR_line_MHz": 1.92}, "O2": {"Vzz_1e21_V_per_m2": 7.97, "asymmetry": 0.23, "Vzz_axis": "towards a neighbouring P", "isotope": "17O", "quadrupole_coupling_size_MHz": 4.93, "highest_NQR_line_MHz": 1.46}, "O3": {"Vzz_1e21_V_per_m2": 12.7, "asymmetry": 0.57, "Vzz_axis": "at 27° to its shortest bond (to P)", "isotope": "17O", "quadrupole_coupling_size_MHz": 7.85, "highest_NQR_line_MHz": 2.23}, "O4": {"Vzz_1e21_V_per_m2": 6.02, "asymmetry": 0.08, "Vzz_axis": "at 87° to its shortest bond (to Mo)", "isotope": "17O", "quadrupole_coupling_size_MHz": 3.72, "highest_NQR_line_MHz": 1.12}, "O5": {"Vzz_1e21_V_per_m2": 7.0, "asymmetry": 0.2, "Vzz_axis": "at 88° to its shortest bond (to Mo)", "isotope": "17O", "quadrupole_coupling_size_MHz": 4.33, "highest_NQR_line_MHz": 1.29}, "O6": {"Vzz_1e21_V_per_m2": 9.13, "asymmetry": 0.05, "Vzz_axis": "towards a neighbouring P", "isotope": "17O", "quadrupole_coupling_size_MHz": 5.65, "highest_NQR_line_MHz": 1.69}, "O7": {"Vzz_1e21_V_per_m2": 9.98, "asymmetry": 0.32, "Vzz_axis": "at 13° to its shortest bond (to P)", "isotope": "17O", "quadrupole_coupling_size_MHz": 6.17, "highest_NQR_line_MHz": 1.82}, "O8": {"Vzz_1e21_V_per_m2": 9.14, "asymmetry": 0.3, "Vzz_axis": "towards a neighbouring P", "isotope": "17O", "quadrupole_coupling_size_MHz": 5.66, "highest_NQR_line_MHz": 1.67}, "O9": {"Vzz_1e21_V_per_m2": 11.3, "asymmetry": 0.7, "Vzz_axis": "at 37° to the line to its nearest atom, an H", "isotope": "17O", "quadrupole_coupling_size_MHz": 6.98, "highest_NQR_line_MHz": 1.94}}}, "structure": {"cell": {"a": 6.274, "b": 14.143, "c": 9.977, "beta": 99.82}, "sites": [["Cs", "4e", 0.1939, 0.1627, 0.3535], ["Mo", "4e", 0.2992, 0.044, 0.724], ["H", "4e", 0.3019, 0.7331, 0.8839], ["P", "4e", 0.1826, 0.5952, 0.7036], ["P", "4e", 0.3919, 0.628, 0.4748], ["O", "4e", 0.0141, 0.0333, 0.785], ["O", "4e", 0.1738, 0.6937, 0.7547], ["O", "4e", 0.1882, 0.5963, 0.5438], ["O", "4e", 0.2384, 0.5174, 0.0765], ["O", "4e", 0.2653, 0.1584, 0.6714], ["O", "4e", 0.3501, 0.5886, 0.3329], ["O", "4e", 0.3814, 0.5378, 0.7702], ["O", "4e", 0.4051, 0.0973, 0.9331], ["O", "4e", 0.3874, 0.7378, 0.4702]], "relaxed_in": "r²SCAN", "starting_structure": "a measured one from the Crystallography Open Database"}, "ground_state": {"method": "r²SCAN", "program": "dft", "energy_above_hull_meV_per_atom": 0, "magnetic_order": "none"}, "notes_on_the_results": {"notes": ["By Löwdin's projections, O1's p orbital along the axis of Vzz holds 1.52 electrons, and the two across it 1.76 each on average; O3's p orbital along the axis of Vzz holds 1.48 electrons, and the two across it 1.80 each on average; O9's p orbital along the axis of Vzz holds 1.47 electrons, and the two across it 1.79 each on average. These counts move charge from anions to cations, so they compare only between sites with like neighbours, and to about 0.03 electron. In our tests such counts followed large changes of a gradient, but not always those of about 10%.", "Where the asymmetry is near 1, Vzz's sign and axis say little."]}, "run_times": {"this_property": ["r²SCAN single point with electric field gradients (56 atoms, 48 k-points): 29 s on 16 vCPUs (AMD EPYC).", "r²SCAN single point (56 atoms, 48 k-points): 54 s on 16 vCPUs (AMD EPYC).", "Together these used 22 vCPU-minutes."]}}